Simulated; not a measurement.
{"formula": "CdGaPS", "space_group": "R3m", "property": "point defect", "of": {"defect": "P on S's site"}, "method": {"name": "HSE06 supercell at one k-point, with the atoms held where r²SCAN left them after a search in PBEsol, and corrected for its size", "program": "VASP 6.6.1, with our DFT code for the band gap and the permittivities, and pydefect 0.10.1 for the correction", "known_error": "This sort of defect wasn't checked systematically, but donors' levels deeper than 0.1 eV were 0.3 eV from measured ones on average, and anion vacancies' 0.5 eV; it binds localised holes less deeply than our study in r²SCAN, by up to 2 eV in the widest gaps."}, "notes": ["Charges from +1 to −1 were calculated, in a supercell of 48 atoms whose images lie 10.6 Å apart. There, at one mean-value k-point, away from Γ, VASP relaxed eleven defect structures with PBEsol, and then, with r²SCAN, the best at each charge that the defect held. A relaxation stops, often at its first step in the second functional, once it is predicted to gain under 4 meV more in the first or 8 meV in the second, and that gain is counted. One that runs out of steps may have up to 50 meV left. The size correction (after Kumagai and Oba) uses a static permittivity of 10.5 to 10.6 by axis.", "Only the nearest neighbours are listed, so longer bonds may be left out.", "The remaining notes are on the crystal's structure and ground state.", "The gap in r²SCAN is typically 20 to 30% too narrow, by our tests."], "caution": "Some of these results are doubtful; see the notes after them.", "structure": {"cell": {"a": 3.949, "c": 19.997}, "sites": [["Cd", "3a", 0, 0, 0], ["Ga", "3a", 0, 0, 0.4949], ["P", "3a", 0, 0, 0.1261], ["S", "3a", 0, 0, 0.6112]], "relaxed_in": "r²SCAN", "starting_structure": "a calculated one, made by putting other elements into a structure from the Materials Project or the Crystallography Open Database and relaxing it with the learned potential PET-OMat"}, "values": {"host_band_gap_eV": 2.13, "stable_charges": [1, 0, -1], "further_charges_may_be_stable": true, "transition_levels": [{"charges": "+1/0", "above_valence_band_eV": 0.07, "below_conduction_band_eV": 2.06}, {"charges": "0/-1", "above_valence_band_eV": 0.52, "below_conduction_band_eV": 1.61}]}, "ground_state": {"method": "r²SCAN", "program": "our DFT code", "energy_above_hull_meV_per_atom": 39, "magnetic_order": "none"}, "notes_on_the_results": {"notes": ["VASP then ran HSE06 on four of the defect's structures and on the perfect cell, with the atoms held. Those are the states that were stable in r²SCAN or might become so, and the hybrid hasn't tested any other charge. The valence-band top is the perfect cell's highest level, moved by r²SCAN's step from its k-point to the true top, and the gap of 2.1 eV is HSE06's by our DFT code.", "As the Fermi level rises through the gap, the defect's charge goes from +1 to 0, then −1. (+1/0) lies 0.07 eV above the valence-band top and 2.06 eV below the conduction-band bottom. (0/−1) lies 0.52 eV above the valence-band top and 1.61 eV below the conduction-band bottom.", "Counting from the valence-band top, the study from r²SCAN's energies, in the same gap, has (0/−1) at 0.62 eV. That study's energy at a charge of 0 isn't plain r²SCAN's, whose self-interaction tends to spread a carrier. The trapped hole's energy is taken from its orbital, as calculated in the same structure without that carrier.", "At a charge of −1, it has 1 Ga at 2.28 Å and 3 Cd at 2.46 Å, where S had 1 Ga at 2.33 Å and 3 Cd at 2.54 Å. At a charge of 0, with one unpaired electron and 46% of the atoms' spin on one P, it has 1 Ga at 2.31 Å and 3 Cd at 2.49 to 2.58 Å, where S had 1 Ga at 2.33 Å and 3 Cd at 2.54 Å. At a charge of +1, it has 1 S at 2.23 Å, 1 Ga at 2.38 Å and 2 Cd at 2.54 to 2.62 Å, where S had 1 Ga at 2.33 Å and 3 Cd at 2.54 Å (of which 1 Cd is now 2.95 Å away), and lies 0.8 Å off the site, and one S atom has moved 1.0 Å towards the defect's site.", "With self-interaction taken out, the study in r²SCAN traps a hole 0.62 eV from the valence-band top, at a charge of 0. Methods can differ by half an eV or more on such a carrier, even on one structure.", "No starting structure put a second hole into the first one's distortion, so a state with two may lie lower than any here, which would deepen its level or add one.", "The level (+1/0) lies so near the valence-band top that the charge +1 may not be stable."]}, "run_times": {"this_property": ["Our DFT code, r²SCAN single point (4 atoms, 108 k-points): 5 s on 4 vCPUs (AMD EPYC).", "Our DFT code, HSE06 single point (4 atoms, 108 k-points): 11 s on 16 vCPUs (AMD EPYC).", "Our DFT code, r²SCAN single point with band energies (4 atoms, 256 k-points, bands at 4 k-points): 8 s on 4 vCPUs (AMD EPYC).", "Our DFT code, r²SCAN DFPT Γ-point phonons, permittivity and Born charges with their ground state (4 atoms, 196 k-points, 784-point k-mesh for the density and further k-points of its own for the field's response): 95 s on 4 vCPUs (AMD EPYC).", "pydefect, finite-size charge corrections, 19 runs: 2 to 3 s each on 4 vCPUs, summing to 43 s.", "Its runs, timed or not, include those on the perfect crystal, and the semilocal search for the defect's structures."]}}